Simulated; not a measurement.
{"subject": "Diffusion of one B adatom on monolayer MoS₂", "series": ["Adatoms on monolayer MoS₂, in which the adatom changes", "B adatoms on free-standing monolayers, in which the monolayer changes"], "substrate": "The cell has Mo₁₆S₃₂ and one adatom, in 12.69 × 12.69 Å at 60°, and is 18.6 Å high. The sheet is free-standing, with no atom held, and its unstrained r²SCAN+rVV10 lattice constant is 3.172 Å. The clean slab was relaxed in each semilocal method, also from one random shake, which found nothing lower by over 0.02 eV.", "method": {"r²SCAN+rVV10": "Plane-wave PAW in the DFT code, with a cutoff of 450 eV (the middle of a smooth one), 2 × 2 k-points centred on Γ, Gaussian smearing of 0.01 eV extrapolated to zero, and a dipole correction. Spin is collinear, with a free moment. Each site and saddle is converged to 0.03 eV/Å on DFT's own forces, and each saddle's DFT curvature along its path is negative or nearly zero, unless a doubt says otherwise. Forces had an SCF tolerance of 1e-6 eV an atom, which is looser than the default. Each energy had the default, and the program's search for lower electronic states.", "rev-vdW-DF2": "Converged in the same way at its own lattice constant (-0.1%), with a cutoff of 420 eV. Its points began at r²SCAN+rVV10's, and it had no search of its own for other sites or paths.", "PBEsol": "Converged in the same way at its own lattice constant (-1.0%), with a cutoff of 420 eV. Its points began at r²SCAN+rVV10's, and it had no search of its own for other sites or paths.", "HSE06+D3(BJ)": "Single points on r²SCAN+rVV10's structures, at 420 eV, with the search for lower electronic states. D3 has its published weights, under which its coefficients can jump along a path, so the barriers are HSE06's without it. Only each route's highest saddle was repeated.", "search": "The learned potential PET-MAD-S v1.6.0, corrected to this case's 38 r²SCAN+rVV10 points, proposed the structures. From 6 unlike places it found 3 sites and traced 3 paths between sites. Exchange with the surface's atoms isn't covered. Every energy here is DFT's, but which sites a saddle joins, and the stability of each point in other directions, rest on that corrected potential.", "left_out": "The energies have no zero-point or thermal part, and no spin–orbit coupling. The cell is neutral, and the surface has no defects but those named."}, "known_errors": ["Against 87 measured barriers on flat faces, mostly of metals, r²SCAN+rVV10's median error is 26% (0.08 eV), more often too high than too low, which misses our mark of 20%. Between cases that share an adatom or a substrate and differ by over 0.1 eV, it has the right order in 169 of 186 pairs, with a mean error of 47% of the mean difference. The measurements have errors too, and those of different laboratories sometimes differ severalfold. Only 9 of them aren't on metals (Ge(001), Si(001), TiO2(110), graphene), and there the median error is 31% (0.09 eV), or 26% in PBEsol.", "Against 26 measured adsorption energies of metal atoms, nearly all on metals, r²SCAN+rVV10's median error is 26% (0.53 eV; always guessing the measured median gives 15%), and it binds too strongly in 21. That misses our mark of 10%.", "A harder search from other starts, begun on another potential, was made for 10 random cases of this sort. It changed 1 of 8 barriers by over 0.03 eV (+0.03 eV), and 1 more had a value in only one of the searches. Rearranged structures are only met by chance, and it met one over 0.1 eV below the usual search's lowest in none of those cases. In one its lowest site was 0.4 eV (15%) higher.", "In 5 random cases on sheets, a wider cell changed barriers by a mean of 0.01 eV (2% of their mean size) and at most 0.02 eV, and adsorption energies by a mean of 0.03 eV (1% of their mean size) and at most 0.08 eV. In 1 case the larger cell gave no barrier."], "meanings": "An adsorption energy is from the clean slab and the free atom, and is negative where the atom binds. A barrier for hopping is the highest saddle on the lowest route that was found from the adatom's lowest site to a copy of it, less that site's energy. A structure counts as rearranged, and not as a site, if an atom of the slab has left its place, or if the adatom lies over 2 Å below where it would touch the slab from above (by covalent radii).", "doubts": ["Some of these results are doubtful; see the notes after them."], "energies_eV": {"barrier for hopping, in the easiest direction": {"r²SCAN+rVV10": 0.437, "rev-vdW-DF2": 0.385, "PBEsol": 0.339, "HSE06": 0.481}, "adsorption energy": {"r²SCAN+rVV10": -2.795, "rev-vdW-DF2": -2.736, "PBEsol": -3.22, "HSE06+D3(BJ)": -2.867}, "adsorption energy in the rearranged structure": {"r²SCAN+rVV10": -3.442}}, "agreement_between_methods": ["The barrier for hopping spans 0.142 eV among these 4 methods, or 35% of their mean size.", "The adsorption energy spans 0.484 eV among these 4 methods, or 17% of their mean size.", "They agree on the sign of each energy that more than one of them gives."], "routes_in_r²SCAN+rVV10": {"barrier for hopping, in the easiest direction": "Routes of this height span the whole plane. On the corrected potential one of them has 1 move, of 3.2 Å, and advances by (-3.2, 0.0) Å."}, "sites_and_saddles_in_r²SCAN+rVV10": {"lowest site": {"place": "the site above Mo", "nearest_neighbours_A": "1 S at 1.82, 1 S at 1.87, 1 S at 1.88, 1 Mo at 2.11", "height_over_the_clean_slab's_outermost_atom_A": 0.27, "most_displaced_atom_of_the_slab": "S, by 0.37 Å", "adatom's_Bader_charge_e": 1.22, "adatom's_Hirshfeld_moment_muB": 0.03, "cell's_moment_muB": 1.0, "highest_filled_and_lowest_empty_level_at_the_sampled_k_points_from_the_vacuum_eV": {"r²SCAN+rVV10": [-4.95, -4.47], "HSE06+D3(BJ)": [-5.25, -4.22]}, "atoms_around_the_adatom_A": "B 0.00 0.00 0.00; S 1.58 0.90 0.08; S -1.67 0.82 -0.17; S -0.12 -1.86 -0.20; Mo -0.17 -0.12 -2.10; Mo 1.45 2.65 -1.79; Mo 3.03 -0.09 -1.79; S -0.13 3.59 -0.26; S 3.05 -1.93 -0.26; Mo -1.70 2.66 -1.84; Mo 1.48 -2.82 -1.84; Mo -3.31 -0.12 -1.85; Mo -1.74 -2.82 -1.86; S 1.50 0.85 -3.41; S -3.32 -1.93 -0.28; S -1.80 0.87 -3.47; S -0.13 -2.01 -3.48"}, "saddle of the hop": {"energy_over_the_lowest_site_eV": 0.437, "place": "a hexagon's centre", "nearest_neighbours_A": "1 S at 1.81, 1 S at 1.82, 1 S at 1.91, 1 Mo at 2.42, 1 Mo at 2.47, 1 Mo at 2.57", "height_over_the_clean_slab's_outermost_atom_A": 0.13, "most_displaced_atom_of_the_slab": "S, by 0.40 Å", "adatom's_Bader_charge_e": 1.17, "adatom's_Hirshfeld_moment_muB": 0.03, "cell's_moment_muB": 1.0, "highest_filled_and_lowest_empty_level_at_the_sampled_k_points_from_the_vacuum_eV": {"r²SCAN+rVV10": [-4.99, -4.49], "HSE06+D3(BJ)": [-5.25, -4.29]}, "adatom's_rough_share_of_the_motion_along_the_path": 0.22, "atoms_around_the_adatom_A": "B 0.00 0.00 0.00; S -1.49 -1.02 0.09; S 0.23 1.79 0.21; S 1.63 -0.99 0.08; Mo -1.56 0.66 -1.73; Mo 1.68 0.82 -1.61; Mo -0.02 -1.94 -1.68; S -3.11 1.66 -0.18; S 0.05 1.66 -3.18; S 1.59 -1.01 -3.20; S 3.30 1.73 -0.12; S 0.03 -3.80 -0.15; S -1.57 -1.10 -3.31; Mo 0.03 3.52 -1.67; Mo 3.19 -1.97 -1.70; Mo -3.17 -1.99 -1.78"}, "other site 1": {"energy_over_the_lowest_site_eV": 0.425, "place": "a hexagon's centre", "nearest_neighbours_A": "2 S at 1.82, 1 S at 1.86, 1 Mo at 2.48, 2 Mo at 2.54", "height_over_the_clean_slab's_outermost_atom_A": 0.21, "most_displaced_atom_of_the_slab": "S, by 0.25 Å", "adatom's_Bader_charge_e": 1.3, "adatom's_Hirshfeld_moment_muB": 0.04, "cell's_moment_muB": 1.0, "highest_filled_and_lowest_empty_level_at_the_sampled_k_points_from_the_vacuum_eV": {"r²SCAN+rVV10": [-4.85, -4.39]}, "atoms_around_the_adatom_A": "B 0.00 0.00 0.00; S -0.09 1.81 0.04; S 1.53 -0.98 0.04; S -1.61 -0.93 0.02; Mo 1.53 0.88 -1.74; Mo -0.02 -1.88 -1.71; Mo -1.64 0.92 -1.71; S 3.14 1.81 -0.22; S -0.04 -3.73 -0.20; S -3.25 1.83 -0.21; S 1.53 -0.94 -3.30; S -1.59 -0.92 -3.28; S -0.05 1.79 -3.30; Mo 3.15 -1.86 -1.82; Mo -0.03 3.66 -1.82; Mo -3.21 -1.85 -1.81"}, "rearranged structure": {"energy_over_the_lowest_site_eV": -0.647, "nearest_neighbours_A": "1 S at 1.68, 1 Mo at 2.22, 1 Mo at 2.23, 1 Mo at 2.40", "height_over_the_clean_slab's_outermost_atom_A": -0.22, "most_displaced_atom_of_the_slab": "S, by 1.33 Å, with its neighbours 1 B at 1.68 Å", "adatom's_Bader_charge_e": 0.46, "adatom's_Hirshfeld_moment_muB": 0.07, "cell's_moment_muB": 1.0, "highest_filled_and_lowest_empty_level_at_the_sampled_k_points_from_the_vacuum_eV": {"r²SCAN+rVV10": [-5.83, -5.22]}, "atoms_around_the_adatom_A": "B 0.00 0.00 0.00; S 0.85 -0.49 1.37; Mo 0.22 1.70 -1.41; Mo -1.37 -1.05 -1.41; Mo 1.81 -1.05 -1.18; S 0.29 -0.17 -2.88; S -1.34 2.58 0.17; S -2.91 -0.13 0.17; S 1.80 2.60 0.18; S -1.35 -2.86 0.18; S 3.51 -0.11 0.25; S 1.85 -2.99 0.25; Mo -2.93 1.69 -1.39; Mo 3.42 1.69 -1.33; Mo 0.24 -3.81 -1.33; S -1.36 2.61 -2.96; S -2.94 -0.13 -2.96"}}, "clean_surface": {"band_edges_on_a_Γ_centred_3x3_mesh_from_the_vacuum_eV": {"r²SCAN+rVV10": [-6.16, -4.39], "HSE06+D3(BJ)": [-6.38, -4.23]}, "the_same_at_the_k_points_of_the_adatom's_runs,_which_can_miss_the_edges": {"r²SCAN+rVV10": [-6.16, -4.21], "HSE06+D3(BJ)": [-6.42, -4.01]}}, "free_atom": {"moment_muB": {"r²SCAN+rVV10": 1.0, "rev-vdW-DF2": 1.0, "PBEsol": 1.0, "HSE06+D3(BJ)": 1.0}}, "notes_on_the_results": {"doubts": ["The search met a structure in which the atom has gone beneath the surface, or displaced or reacted with its atoms, and which is 0.65 eV lower in r²SCAN+rVV10. So any barriers are those of a metastable adatom, and the barrier to that structure, which wasn't calculated, may be lower.", "In r²SCAN+rVV10 a path between sites that is lower than the hop leads down into a rearranged structure, on the corrected potential. It wasn't counted as a hop, so the atom may well sink or react before it hops, and no rates are given."]}, "run_times": ["r²SCAN+rVV10 scan of a sheet's lattice constant in the DFT code (3 atoms): 13 s on 8 vCPUs (AMD EPYC).", "r²SCAN+rVV10 relaxation of a clean slab (48 atoms): 111 s on 16 vCPUs (AMD EPYC).", "search for sites and paths on the learned potential PET-MAD-S v1.6.0 (49 atoms): 94 s on 8 vCPUs (Intel Xeon).", "r²SCAN+rVV10 single points that steer the search in the DFT code, 4 runs (49 atoms): 21 to 77 s each on 16 vCPUs (AMD EPYC, Intel Xeon).", "search for sites and paths on the learned potential PET-MAD-S v1.6.0, corrected to the DFT points so far, 4 runs (49 atoms): 157 to 1,054 s each on 8 vCPUs (AMD EPYC, Intel Xeon).", "r²SCAN+rVV10 points that settle a minimum, and its search for lower states, in the DFT code, 3 runs (49 atoms): 208 to 597 s each on 16 vCPUs (AMD EPYC, Intel Xeon).", "r²SCAN+rVV10 points that settle a saddle, and its search for lower states, in the DFT code, 2 runs (49 atoms): 554 to 1,150 s each on 16 vCPUs (Intel Xeon).", "r²SCAN+rVV10 single point of a clean slab, with the search for lower states, in the DFT code (48 atoms): 105 s on 16 vCPUs (AMD EPYC).", "r²SCAN+rVV10 states of a free atom in the DFT code (1 atoms): 117 s on 8 vCPUs (AMD EPYC).", "r²SCAN+rVV10 single point of a clean slab, for its band edges, in the DFT code (48 atoms): 6 s on one H200.", "rev-vdW-DF2 scan of a sheet's lattice constant in the DFT code (3 atoms): 16 s on 8 vCPUs (AMD EPYC).", "rev-vdW-DF2 relaxation of a clean slab, 2 runs (48 atoms): 12 to 43 s each on 16 vCPUs (AMD EPYC).", "rev-vdW-DF2 single point of a clean slab, with the search for lower states, in the DFT code (48 atoms): 37 s on 16 vCPUs (AMD EPYC).", "rev-vdW-DF2 states of a free atom in the DFT code (1 atoms): 83 s on 8 vCPUs (AMD EPYC).", "rev-vdW-DF2 points that settle a minimum, and its search for lower states, in the DFT code (49 atoms): 197 s on 16 vCPUs (AMD EPYC).", "rev-vdW-DF2 points that settle a saddle, and its search for lower states, in the DFT code (49 atoms): 255 s on 16 vCPUs (Intel Xeon).", "PBEsol scan of a sheet's lattice constant in the DFT code (3 atoms): 12 s on 8 vCPUs (AMD EPYC).", "PBEsol relaxation of a clean slab, 2 runs (48 atoms): 7 to 41 s each on 16 vCPUs (AMD EPYC).", "PBEsol single point of a clean slab, with the search for lower states, in the DFT code (48 atoms): 29 s on 16 vCPUs (AMD EPYC).", "PBEsol states of a free atom in the DFT code (1 atoms): 43 s on 8 vCPUs (AMD EPYC).", "PBEsol points that settle a minimum, and its search for lower states, in the DFT code (49 atoms): 216 s on 16 vCPUs (Intel Xeon).", "PBEsol points that settle a saddle, and its search for lower states, in the DFT code (49 atoms): 176 s on 16 vCPUs (Intel Xeon).", "HSE06+D3(BJ) single point of a clean slab, with the search for lower states, in the DFT code (48 atoms): 26 s on one H100.", "HSE06+D3(BJ) states of a free atom in the DFT code (1 atoms): 96 s on 8 vCPUs (AMD EPYC).", "HSE06+D3(BJ) single point of a clean slab, for its band edges, in the DFT code (48 atoms): 9 s on one H100.", "HSE06+D3(BJ) single points, with the search for lower states, in the DFT code (49 atoms): 1,020 s on 32 vCPUs (AMD EPYC)."]}